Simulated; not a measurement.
{"formula": "C18H16N2O2S2", "space_group": "P-1", "property": "band gap", "method": {"name": "HSE06, without phonons or spin–orbit coupling, but for the values that name the coupling", "program": "dft", "known_error": ""}, "notes": ["Coordinates of k are in the reciprocal axes of the conventional cell."], "values": {"band_gap_eV": 3.75, "gap_type": "indirect", "valence_top_at": "zone-boundary point k = (0.5, 0.5, 0)", "conduction_bottom_at": "Γ", "least_direct_gap_eV": 3.82, "least_direct_gap_at": "zone-boundary point k = (0.5, 0.5, 0)", "band_gap_with_spin_orbit_eV": 3.75}, "structure": {"cell": {"a": 7.677, "b": 7.661, "c": 15.21, "alpha": 82.64, "beta": 84.07, "gamma": 60.71}, "sites": [["C", "2i", 0.0131, 0.2412, 0.486], ["C", "2i", 0.0274, 0.7948, 0.671], ["C", "2i", 0.0661, 0.2797, 0.6229], ["C", "2i", 0.1051, 0.7596, 0.5827], ["C", "2i", 0.1501, 0.7901, 0.7338], ["C", "2i", 0.241, 0.3611, 0.9029], ["C", "2i", 0.2347, 0.2343, 0.8338], ["C", "2i", 0.2526, 0.9538, 0.1307], ["C", "2i", 0.2491, 0.0851, 0.9717], ["C", "2i", 0.2562, 0.8031, 0.1937], ["C", "2i", 0.2544, 0.9312, 0.0397], ["C", "2i", 0.2525, 0.2287, 0.5603], ["C", "2i", 0.2631, 0.6328, 0.1675], ["C", "2i", 0.2623, 0.7579, 0.0151], ["C", "2i", 0.267, 0.6083, 0.0781], ["C", "2i", 0.3022, 0.72, 0.561], ["C", "2i", 0.3446, 0.7513, 0.7107], ["C", "2i", 0.4227, 0.7147, 0.6243], ["H", "2i", 0.0028, 0.4263, 0.6487], ["H", "2i", 0.0894, 0.1636, 0.6771], ["H", "2i", 0.1046, 0.5061, 0.9053], ["H", "2i", 0.093, 0.8195, 0.8013], ["H", "2i", 0.0989, 0.3116, 0.797], ["H", "2i", 0.2543, 0.8188, 0.2637], ["H", "2i", 0.2649, 0.5185, 0.2181], ["H", "2i", 0.2659, 0.7425, 0.945], ["H", "2i", 0.2737, 0.4745, 0.0581], ["H", "2i", 0.2928, 0.3487, 0.5513], ["H", "2i", 0.3579, 0.6947, 0.4929], ["H", "2i", 0.3684, 0.3891, 0.8911], ["H", "2i", 0.3662, 0.1769, 0.7882], ["H", "2i", 0.3841, 0.0902, 0.5831], ["H", "2i", 0.4329, 0.7541, 0.7613], ["H", "2i", 0.4261, 0.3133, 0.3938], ["O", "2i", 0.0807, 0.7119, 0.433], ["O", "2i", 0.2326, 0.0628, 0.8865], ["N", "2i", 0.1945, 0.2053, 0.4757], ["N", "2i", 0.2572, 0.2405, 0.9873], ["S", "2i", 0.2251, 0.1479, 0.3003], ["S", "2i", 0.2395, 0.1759, 0.163]], "relaxed_in": "r²SCAN+rVV10", "starting_structure": "a measured one from the Crystallography Open Database"}, "ground_state": {"method": "r²SCAN+rVV10", "program": "dft", "energy_above_hull_meV_per_atom": 226, "band_gap_eV": 2.98, "magnetic_order": "none"}, "notes_on_the_results": {"notes": ["Spin–orbit coupling doesn't change the gap in r²SCAN on this structure, and so is taken not to change HSE06's.", "The remaining notes are on the crystal's structure and ground state.", "Its volume ends 7% smaller than in the measured structure from which it began. The calculation leaves out thermal and zero-point expansion."]}, "run_times": {"this_property": ["HSE06 single point with band energies (80 atoms, 12 k-points, bands at 6 k-points): 41 s on 32 vCPUs (Intel Xeon).", "r²SCAN single point, 2 runs (80 atoms): 13 s (18 k-points) and 33 s (60 k-points) on 16 vCPUs (Intel Xeon).", "r²SCAN single point with band energies, 2 runs (80 atoms, 18 k-points): 37 s (bands at 30 k-points) and 62 s (bands at 67 k-points) on 16 vCPUs (Intel Xeon).", "r²SCAN+SOC single point with band energies (80 atoms, 18 k-points, with a search for the band edges over many further k-points): 53 s on 16 vCPUs (Intel Xeon).", "Together these used 75 vCPU-minutes.", "Of these, the runs added for a study of the band edges with spin–orbit coupling (methods run: r²SCAN, r²SCAN+SOC) used 53 vCPU-minutes.", "A calculation may also rest on runs that weren't added for it."]}}